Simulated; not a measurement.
{"material": "amorphous Co₇₂Ta₁₆B₁₂", "nominal_atomic_percent": {"B": 12.0, "Co": 72.0, "Ta": 16.0}, "how_its_cells_were_made": "The learned potential PET-OMat-S 1.0 cooled 4 melts of about 100 atoms (starting temperature 3800 to 4000 K) at 100 to 110 K/ps, with its pressure corrected to DFT's, to 45% of their starting temperature, and then to 300 K in a few ps. VASP, in r²SCAN at one k-point, with collinear spin from a ferromagnetic start, then relaxed each glass's atoms and volume at 0 K. So fast a quench leaves more disorder than a real glass has, and the composition may really crystallise or unmix.", "cell": "Number 4 of 4. One cell's values scatter about the glass's.", "atoms_in_the_cell": {"B": 12, "Co": 72, "Ta": 16}, "structure": {"method": "A learned potential's quench, relaxed in r²SCAN by VASP.", "cubic_cell_side_angstrom": 10.424, "positions_angstrom": {"B": [[1.66, 9.43, 6.87], [3.5, 1.14, 8.59], [9.0, 0.1, 5.95], [8.82, 5.07, 7.13], [10.15, 4.1, 9.98], [7.46, 0.78, 6.7], [3.76, 9.61, 4.58], [9.06, 7.87, 5.07], [1.05, 2.45, 7.36], [5.68, 7.5, 0.72], [0.18, 5.57, 7.02], [6.19, 3.93, 2.85]], "Co": [[8.9, 1.18, 2.05], [4.72, 3.83, 1.42], [8.02, 7.53, 8.92], [0.86, 0.23, 2.22], [5.23, 5.42, 3.97], [3.84, 7.89, 0.1], [5.53, 9.53, 1.2], [5.76, 6.67, 9.31], [6.28, 5.48, 0.99], [5.04, 0.61, 9.75], [0.0, 2.8, 1.39], [0.37, 6.7, 5.2], [8.71, 7.57, 3.18], [9.86, 3.71, 8.08], [7.15, 0.95, 8.79], [4.78, 1.46, 1.61], [4.77, 3.64, 5.95], [1.33, 7.28, 7.37], [1.31, 3.43, 3.38], [6.85, 1.88, 3.23], [4.56, 2.95, 3.71], [4.68, 6.22, 6.04], [7.45, 9.77, 2.45], [9.4, 9.99, 3.98], [7.58, 5.48, 2.97], [1.79, 7.01, 9.75], [4.91, 7.98, 4.42], [1.07, 2.54, 9.6], [10.2, 7.05, 0.85], [8.77, 2.47, 10.04], [3.63, 5.46, 0.07], [5.23, 0.15, 3.6], [9.5, 9.2, 1.45], [9.11, 7.08, 6.98], [2.15, 6.76, 1.64], [8.96, 3.47, 3.29], [7.79, 7.43, 0.78], [5.64, 10.21, 7.29], [1.61, 0.55, 8.23], [5.93, 1.57, 5.47], [7.4, 3.33, 1.41], [10.05, 6.06, 9.09], [0.61, 0.88, 5.89], [10.22, 9.03, 6.22], [6.87, 5.66, 7.0], [10.42, 0.55, 0.01], [8.04, 9.37, 7.53], [3.36, 8.31, 6.19], [2.77, 6.93, 4.1], [8.42, 1.77, 5.1], [1.23, 4.81, 0.71], [2.48, 2.83, 1.44], [2.26, 2.75, 5.37], [8.71, 5.53, 5.08], [5.21, 2.05, 7.85], [3.56, 6.65, 8.15], [1.44, 8.89, 0.68], [5.83, 7.89, 7.21], [6.14, 8.99, 9.42], [9.09, 4.96, 1.09], [6.95, 1.05, 0.75], [2.97, 2.85, 7.59], [0.09, 1.64, 3.83], [6.37, 7.67, 2.7], [6.14, 2.92, 9.92], [7.01, 3.82, 4.73], [4.39, 6.59, 2.17], [8.33, 9.81, 10.03], [6.96, 7.02, 5.06], [3.72, 2.8, 9.87], [1.81, 9.55, 4.78], [2.99, 4.84, 2.79]], "Ta": [[0.18, 5.51, 3.06], [0.69, 8.28, 3.18], [3.44, 9.16, 8.49], [9.55, 1.19, 7.92], [7.76, 4.93, 9.38], [3.44, 8.95, 2.4], [2.4, 5.18, 5.81], [1.81, 4.74, 8.59], [10.19, 3.58, 5.63], [2.61, 0.56, 0.3], [7.08, 9.51, 5.02], [0.11, 8.82, 8.86], [4.86, 4.56, 8.31], [3.52, 0.73, 6.26], [2.78, 1.12, 3.48], [7.37, 3.12, 7.16]]}}, "density": {"method": "The volume that VASP's r²SCAN gave after the learned potential's quench.", "known_error": "Against 31 measured amorphous metals it was 3% high on average, and its root-mean-square error in a change was 9%.", "g_per_cm3": 10.7}}